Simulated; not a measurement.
{"formula": "Zn2Ga", "space_group": "Pnma", "property": "electric field gradients and quadrupole couplings", "method": {"name": "r²SCAN", "program": "dft", "known_error": "In our tests on 74 crystals, 83 quadrupole couplings of various elements lay typically 10% from the measured ones, and within 25% four times in five, though small ones can be far off."}, "notes": ["The gradients are for atoms at rest. Vzz is the tensor's principal value of largest size. A coupling is the size of eQVzz/h, for the isotope's tabulated quadrupole moment Q (Stone, IAEA, INDC(NDS)-0833, 2021). A site's number counts its element's sites in the structure's order."], "caution": "Some of these results are doubtful; see the notes after them.", "structure": {"cell": {"a": 6.772, "b": 3.816, "c": 7.404}, "sites": [["Zn", "4c", 0.1073, 0.25, 0.0844], ["Zn", "4c", 0.119, 0.25, 0.7475], ["Ga", "4c", 0.1508, 0.25, 0.4172]], "relaxed_in": "r²SCAN", "starting_structure": "a calculated one from the Alexandria database"}, "values": {"sites": {"Zn1": {"Vzz_1e21_V_per_m2": -5.39, "asymmetry": 0.39, "isotope": "67Zn", "quadrupole_coupling_size_MHz": 15.9, "highest_NQR_line_MHz": 4.64}, "Zn2": {"Vzz_1e21_V_per_m2": -6.29, "asymmetry": 0.34, "isotope": "67Zn", "quadrupole_coupling_size_MHz": 18.6, "highest_NQR_line_MHz": 5.44}, "Ga": {"Vzz_1e21_V_per_m2": -10.9, "asymmetry": 0.24, "Vzz_axis": "along c (towards a neighbouring Zn)", "isotope": "69Ga", "quadrupole_coupling_size_MHz": 45.1, "highest_NQR_line_MHz": 22.8}}}, "ground_state": {"method": "r²SCAN", "program": "dft", "energy_above_hull_meV_per_atom": 55, "magnetic_order": "none"}, "notes_on_the_results": {"notes": ["By Löwdin's projections, Ga's p orbital along the axis of Vzz holds 1.21 electrons, and the two across it 0.90 each on average. These counts move charge from anions to cations, so they compare only between sites with like neighbours, and to about 0.03 electron. In our tests such counts followed large changes of a gradient, but not always those of about 10%.", "At Zn1 and Zn2, a coarser mesh of k-points may change the gradient by up to a quarter, or by 0.04 × 10²¹ V/m² where it is small.", "The remaining notes are on the crystal's structure and ground state.", "The crystal's relaxation moved far from the starting structure."]}, "run_times": {"this_property": ["r²SCAN single point with electric field gradients (12 atoms, 1,008 k-points): 18 s on 16 vCPUs (AMD EPYC).", "r²SCAN single point with electric field gradients (12 atoms, 450 k-points): 32 s on 4 vCPUs (AMD EPYC).", "r²SCAN single point (12 atoms, 450 k-points): 46 s on 4 vCPUs (AMD EPYC).", "Together these used 10 vCPU-minutes."]}}